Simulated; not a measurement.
{"formula": "CsK3Au2H6", "space_group": "P-3m1", "property": "refractive index and optical absorption", "method": {"name": "r²SCAN by independent particles, moved to HSE06's gap, without excitons, local fields, phonons or spin–orbit coupling", "program": "dft", "known_error": "In our tests on 54 crystals with direct gaps over 1.2 eV, it missed the refractive index measured below the gap by 3% on average, while Abbe numbers were about a quarter too high, and absorption near the edge was often only half the measured."}, "notes": ["If p, d or f levels of Au form a band edge, spin–orbit coupling mixes them, which can brighten a weak or forbidden transition, though not one that parity forbids.", "The onsets share the error of HSE06's gap. In our tests on 150 semiconductors to which it gave 1 to 4 eV, HSE06 missed the measured gap by 0.3 eV on average, and was up to about 1 eV too narrow in ionic ones.", "The remaining notes are on the crystal's structure and ground state.", "The gap in r²SCAN is typically 20 to 30% too narrow, by our tests."], "structure": {"cell": {"a": 6.209, "c": 8.476}, "sites": [["Cs", "1a", 0, 0, 0], ["K", "1b", 0, 0, 0.5], ["K", "2d", "1/3", "2/3", 0.327], ["Au", "2d", "1/3", "2/3", 0.7147], ["H", "6i", 0.1747, 0.8253, 0.7153]], "relaxed_in": "r²SCAN", "starting_structure": "a calculated one from the Alexandria database"}, "values": {"refractive_index_at_long_wavelengths": 1.8, "electronic_permittivity": 3.26, "refractive_index_at_589_nm": 1.9, "refractive_index_at_589_nm_by_polarisation": {"across c": 1.94, "along c": 1.81}, "birefringence_at_long_wavelengths": 0.106, "birefringence_at_589_nm": 0.131, "abbe_number": null, "onset_of_direct_absorption_at_1_per_μm_eV": 2.74, "onset_above_band_gap_eV": 0.47, "onset_of_direct_absorption_at_10_per_μm_eV": 3.6, "direct_absorption_at_589_nm_per_μm": 0, "efficiency_of_an_ideal_solar_cell_0.5_μm_thick_by_direct_absorption_percent": 7.2}, "ground_state": {"method": "r²SCAN", "program": "dft", "energy_above_hull_meV_per_atom": 60, "magnetic_order": "none"}, "notes_on_the_results": {"notes": ["Every transition is moved up by 0.60 eV, which makes the least direct gap 2.27 eV, as in HSE06. That is also its band gap.", "The transition across r²SCAN's least direct gap, at Γ, is weak: its Kane energy 2|p|²/m is 0.03 eV, as a mean over polarisations (0.05 across c and 0.00 along c). That is summed over the 2 transitions within about 0.03 eV of the lowest. The first transition at that point whose mean Kane energy is 1 eV or more lies 1.57 eV higher.", "Direct absorption that is under 1 per μm, but can still matter in a thick piece, begins at the least direct gap of 2.27 eV.", "The polarisations' onsets lie close together: their spread, from where one reaches 1 per μm to where all do, is 0.04 eV.", "Up to 9 eV, the mean ε₂, smoothed by 0.1 eV, has peaks of 5.1 at 6.0 eV and 2.5 at 7.3 eV.", "The mean index rises by 0.0943 from 656 to 486 nm, for an Abbe number of 9.5, which doesn't count, since the crystal absorbs at or near those wavelengths.", "Sunlight (AM1.5G) offers 9.4 mA/cm² above the band gap of 2.27 eV, of which a film 500 nm thick on a mirror, with no reflection at its front, absorbs 4.0. With only the radiative loss of a perfect absorber with that gap, a film's efficiency would be 7.2%."]}, "run_times": {"this_property": ["HSE06 single point with band energies (12 atoms, 36 k-points, bands at 3 k-points): 15 s on 16 vCPUs (Intel Xeon).", "r²SCAN single point with independent-particle optics (12 atoms, 72 k-points, 93 bands, k·p interpolation between the k-points): 25 s on 4 vCPUs (Intel Xeon).", "r²SCAN single point with independent-particle optics (12 atoms, 72 k-points, 1 k-point for the optics, 21 empty bands): 12 s on 4 vCPUs (Intel Xeon).", "Together these used 6.5 vCPU-minutes."]}}